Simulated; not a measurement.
{"formula": "CrPd9Sb2", "space_group": "P4/mmm", "property": "Bader charges", "method": {"name": "r²SCAN, with Bader's analysis of the density", "program": "our DFT code", "known_error": "In our tests on over 100 crystals, our DFT code's and VASP's mean charges of an element differed by 0.01 e in the median, and by about 0.3 e at most, in perchlorates, where our DFT code's match a calculation with all the electrons."}, "notes": ["Sites are numbered by element in the order of the structure's list, and are given only where an element's atoms differ by 0.05 e or more.", "A Bader charge is not an oxidation state: in a salt it's usually smaller, and in an alloy it also counts how the atoms share the space.", "Our own script averages the atoms' charges, and gives any maximum of the density on a bond between two like atoms of a non-metal or metalloid to those atoms.", "Electrons between the atoms, as in an electride, count as an atom's unless the density has a maximum there.", "The values leave out spin–orbit coupling.", "The remaining notes are on the crystal's structure and ground state.", "r²SCAN puts the magnetic metals Cr, Fe and Co too low in energy beside many of their compounds, so one that has been made can seem unstable, most of all where that element is among its competing phases.", "r²SCAN can give a metal moments that are too large, or that the real one lacks, and can choose the wrong order."], "values": {"mean_charges_e": {"Cr": 0.97, "Pd": -0.26, "Sb": 0.67}, "charges_of_unlike_sites_e": {"Pd1": -0.34, "Pd2": -0.18, "Pd3": -0.22, "Pd4": -0.29}, "mean_basin_volumes_Å3": {"Cr": 11.2, "Pd": 16.0, "Sb": 16.9}}, "structure": {"cell": {"a": 3.982, "c": 11.934}, "sites": [["Cr", "1a", 0, 0, 0], ["Pd", "1c", 0.5, 0.5, 0], ["Pd", "2e", 0, 0.5, 0.5], ["Pd", "2h", 0.5, 0.5, 0.3339], ["Pd", "4i", 0, 0.5, 0.1621], ["Sb", "2g", 0, 0, 0.3243]], "relaxed_in": "r²SCAN", "starting_structure": "a calculated one from the Alexandria database"}, "ground_state": {"method": "r²SCAN", "program": "our DFT code", "energy_above_hull_meV_per_atom": 34, "magnetic_order": "antiferromagnetic"}, "run_times": {"this_property": ["Our DFT code, r²SCAN single point with Bader charges (24 atoms, 294 k-points, spin-polarised): 98 s on 16 vCPUs (AMD EPYC)."]}}